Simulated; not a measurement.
{"formula": "Li2CdNiF6", "space_group": "R3", "property": "Bader charges", "method": {"name": "r²SCAN+U (U = 2.4 eV on Ni), with Bader's analysis of the density", "program": "our DFT code", "known_error": "In our tests on over 100 crystals, our DFT code's and VASP's mean charges of an element differed by 0.01 e in the median, and by about 0.3 e at most, in perchlorates, where our DFT code's match a calculation with all the electrons."}, "notes": ["A Bader charge is not an oxidation state: in a salt it's usually smaller, and in an alloy it also counts how the atoms share the space.", "Our own script averages the atoms' charges, and gives any maximum of the density on a bond between two like atoms of a non-metal or metalloid to those atoms.", "The remaining notes are on the crystal's structure and ground state.", "In our tests on five chlorides and bromides, the gap in r²SCAN with a U was up to 1.5 eV too narrow. We have tested no fluoride, whose gap may be several eV too narrow.", "r²SCAN+U can choose the wrong magnetic order, or give one to a crystal that really has none."], "caution": "The crystal's structure or ground state is in some doubt; see the notes after the results.", "structure": {"cell": {"a": 5.194, "c": 14.133}, "sites": [["Li", "3a", 0, 0, 0], ["Li", "3a", 0, 0, 0.4888], ["Cd", "3a", 0, 0, 0.2086], ["Ni", "3a", 0, 0, 0.6974], ["F", "9b", 0.0088, 0.3447, 0.7657], ["F", "9b", 0.0194, 0.6279, 0.2721]], "relaxed_in": "r²SCAN+U (U = 2.4 eV on Ni)", "starting_structure": "a calculated one from the Alexandria database"}, "values": {"mean_charges_e": {"Li": 0.92, "Cd": 1.5, "Ni": 1.49, "F": -0.81}, "mean_basin_volumes_Å3": {"Li": 3.0, "Cd": 14.1, "Ni": 8.9, "F": 13.5}}, "ground_state": {"method": "r²SCAN+U", "program": "our DFT code", "energy_above_hull_meV_per_atom": 37, "magnetic_order": "ferromagnetic", "kind_of_order_is_decided_in_this_method": false}, "notes_on_the_results": {"notes": ["The remaining notes are on the crystal's structure and ground state.", "The magnetic order is undecided, since the lowest states are too close to rank with confidence.", "The gap depends on the order: in r²SCAN+U and on the same k-points, another state, with opposed spins and no net moment, has a gap that is 0.06 eV wider."]}, "run_times": {"this_property": ["Our DFT code, r²SCAN+U single point with Bader charges (10 atoms, 392 k-points, spin-polarised): 40 s on 16 vCPUs (Intel Xeon)."]}}